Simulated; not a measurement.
{"formula": "C5H15B10IO2", "space_group": "P-1", "property": "Bader charges", "method": {"name": "r²SCAN+rVV10, with Bader's analysis of the density", "program": "our DFT code", "known_error": "In our tests on over 100 crystals, our DFT code's and VASP's mean charges of an element differed by 0.01 e in the median, and by about 0.3 e at most, in perchlorates, where our DFT code's match a calculation with all the electrons."}, "notes": ["Sites are numbered by element in the order of the structure's list, and are given only where an element's atoms differ by 0.05 e or more.", "A Bader charge is not an oxidation state: in a salt it's usually smaller, and in an alloy it also counts how the atoms share the space.", "Our own script averages the atoms' charges, and gives any maximum of the density on a bond between two like atoms of a non-metal or metalloid to those atoms.", "The values leave out spin–orbit coupling.", "The remaining notes are on the crystal's structure and ground state.", "In a crystal of molecules, the gap in r²SCAN+rVV10 was typically 35 to 45% narrower than by G₀W₀ in our tests.", "With spin–orbit coupling a gap in r²SCAN+rVV10 is usually too narrow, so it needn't be nearer the real one than the gap without."], "structure": {"cell": {"a": 6.444, "b": 10.5, "c": 10.883, "alpha": 66.07, "beta": 88.82, "gamma": 80.28}, "sites": [["C", "2i", 0.0584, 0.0539, 0.3259], ["C", "2i", 0.1563, 0.8555, 0.7129], ["C", "2i", 0.2582, 0.4708, 0.7982], ["C", "2i", 0.2947, 0.6125, 0.791], ["C", "2i", 0.4326, 0.3374, 0.8941], ["H", "2i", 0.0787, 0.8066, 0.0136], ["H", "2i", 0.0469, 0.9457, 0.3422], ["H", "2i", 0.0928, 0.72, 0.3196], ["H", "2i", 0.1339, 0.4872, 0.2061], ["H", "2i", 0.1228, 0.0524, 0.4184], ["H", "2i", 0.1307, 0.5442, 0.5612], ["H", "2i", 0.1672, 0.4035, 0.0372], ["H", "2i", 0.1677, 0.0925, 0.2469], ["H", "2i", 0.2203, 0.8453, 0.809], ["H", "2i", 0.2332, 0.0311, 0.8632], ["H", "2i", 0.2706, 0.8935, 0.637], ["H", "2i", 0.345, 0.8566, 0.1487], ["H", "2i", 0.3956, 0.1143, 0.0852], ["H", "2i", 0.422, 0.5472, 0.3316], ["H", "2i", 0.448, 0.6341, 0.0584], ["B", "2i", 0.0153, 0.4255, 0.8049], ["B", "2i", 0.0476, 0.2946, 0.7394], ["B", "2i", 0.0559, 0.244, 0.917], ["B", "2i", 0.1729, 0.4448, 0.6649], ["B", "2i", 0.1859, 0.3607, 0.9522], ["B", "2i", 0.2383, 0.1495, 0.8455], ["B", "2i", 0.3114, 0.274, 0.6903], ["B", "2i", 0.3255, 0.1915, 0.9757], ["B", "2i", 0.4435, 0.3909, 0.7238], ["B", "2i", 0.4826, 0.2092, 0.8362], ["O", "2i", 0.1365, 0.7138, 0.7254], ["O", "2i", 0.4502, 0.6244, 0.8428], ["I", "2i", 0.3962, 0.2189, 0.5209]], "relaxed_in": "r²SCAN+rVV10", "starting_structure": "a measured one from the Crystallography Open Database"}, "values": {"mean_charges_e": {"C": -0.11, "H": -0.33, "B": 0.81, "O": -1.18, "I": -0.3}, "charges_of_unlike_sites_e": {"C1": -0.01, "C2": 0.4, "C3": -1.31, "C4": 1.78, "C5": -1.41, "H1": -0.6, "H2": 0.04, "H3": -0.6, "H4": -0.58, "H5": 0.03, "H6": -0.58, "H7": -0.58, "H8": 0.03, "H9": 0.06, "H10": -0.6, "H11": 0.05, "H12": -0.58, "H13": -0.59, "H14": -0.58, "H15": 0.2, "B1": 0.91, "B2": 0.66, "B3": 0.65, "B4": 0.95, "B5": 1.09, "B6": 0.66, "B7": 0.11, "B8": 0.95, "B9": 1.15, "B10": 0.97, "O1": -1.14, "O2": -1.22}, "mean_basin_volumes_Å3": {"C": 8.6, "H": 9.3, "B": 6.0, "O": 16.3, "I": 50.6}}, "ground_state": {"method": "r²SCAN+rVV10", "program": "our DFT code", "energy_above_hull_meV_per_atom": 225, "magnetic_order": "none"}, "notes_on_the_results": {"notes": ["The remaining notes are on the crystal's structure and ground state.", "Its volume ends 5% smaller than in the measured structure from which it began. The calculation leaves out thermal and zero-point expansion."]}, "run_times": {"this_property": ["Our DFT code, r²SCAN+rVV10 single point with Bader charges (66 atoms, 72 k-points): 48 s on 16 vCPUs (AMD EPYC)."]}}